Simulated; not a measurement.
{"step": "CHNH* → CNH* + H*", "face": "NiAl(100)", "about": "Part of a network of reactions for the thermal atomic layer deposition of NiAl on itself. The slab was cut from the crystal at rev-vdW-DF2's lattice (a = 2.881 Å), and is 8.6 Å thick, with its lowest 57% of atoms held and Al outermost. In rev-vdW-DF2 its surface energy is 26% above that of the lowest face that was tried, (110), at chemical potentials midway between those of the film's equilibria with its two neighbouring solids. In rev-vdW-DF2's tests of this slab with Cl, CO and an adatom, a finer k-mesh than the energies' moved an energy of adsorption by up to 0.02 eV (1.4%), a wider cell (where the site was the same) by 0.007 eV (0.4%), and more held layers by 0.03 eV (1.9%), where the percentages are of those energies' mean size.", "method": "Plane-wave PAW DFT in our DFT code. rev-vdW-DF2 made the structures and vibrations, from starts that learned potentials proposed, and r²SCAN+rVV10, optB88-vdW and RPBE are single points on those structures. optB88-vdW is close kin to rev-vdW-DF2, so their agreement shows little, and RPBE has no dispersion, so it binds large fragments too weakly. A star marks what is adsorbed. Each fragment is alone in its cell on a clean face, where a film that grows is crowded and rough. Energies are electronic, with no zero-point energy unless they say so. The slab is Al48Ni36, with its lowest 48 atoms held, in a cell of 1.00 nm² by 25 Å, with a dipole correction. Its k-mesh is 2×2 shifted for structures and 3×3 shifted for energies, which are extrapolated from a Gaussian smearing of 0.2 eV. Each energy had a search for lower electronic states. rev-vdW-DF2's also tested for a magnet, and the other methods have spin only where it found one. Wavenumbers are with the slab held still, so by the reduced mass the stretch of a bond to one of its atoms is too low, by up to about half where that atom is much the lighter. Reactants and products are each at their lowest found, and apart, from runs that aren't among those timed here. Atoms count as bonded within 1.22 times the sum of their covalent radii plus 0.1 Å, and hollows of different stacking aren't told apart.", "search": "The learned potential PET-MAD began 18 scans and 40 guesses with the bonds half made, and refined the lowest, which it also tried at 24 other places. Another learned potential climbed from 32 copies of the lowest tops. DFT tried 1 of the lowest paths, and a lower one may exist. Moves between sites and conformers are taken to be faster than the step. One calculator jumped between all these structures, which is the likely cause of any warning on its trajectory's energy.", "known_errors": ["Against 15 barriers of small molecules on Ru, Rh, Ir and NiAl, derived from measurements (three are those of functionals that match molecular beams, one of them RPBE), the mean absolute error was 0.41 eV (46% of the mean size) in rev-vdW-DF2, 0.50 (55%) in r²SCAN+rVV10, 0.35 (39%) in optB88-vdW and 0.16 (18%) in RPBE. On average rev-vdW-DF2 put the 7 from the gas 0.56 eV (77%) too low, the 5 splittings on the surface 0.29 eV (31%) too low and the 3 recombinations 0.28 eV (22%) too high. In rev-vdW-DF2, 29 differences between them of over 0.2 eV (0.87 on average) were 58% off, and 86% had the right sign. So rev-vdW-DF2 missed our pass mark (0.2 eV and 25%, with differences under 50% off and 85% right in sign). RPBE met it. Trends between faces are barely tested. No measured case had a halogen, a precursor or a large ligand, or was on Mo or a silicide.", "A random 162 steps were searched again on PET-MAD alone, about three times as hard and from another seed. In rev-vdW-DF2 its top was over 0.1 eV lower (about 14% of a typical barrier) in 24, and that much higher in 11. Only 10 of the lower ones were converged saddles that lead to the products, and those were at most 0.5 eV lower.", "As a test of the program alone, VASP made r²SCAN+rVV10 single points on the same structures for 1099 steps of smaller fragments without spin. Its barriers differed from our DFT code's by a mean 0.004 eV (0.6% of their mean size), and by at most 0.03."], "outcome": "The top is a saddle that was converged on DFT's forces, with a negative curvature along its mode. DFT relaxations from its two sides gave the structures before and after it. Those could stop at 0.05 eV/Å, so either may be a shelf and no true minimum.", "top_above_the_reactants_eV": {"rev-vdW-DF2": 1.72, "r²SCAN+rVV10": 1.72, "optB88-vdW": 1.79, "RPBE": 1.89, "range": "0.17 eV, 10% of their mean size (0.07 eV without RPBE)"}, "reaction_energy_eV": {"rev-vdW-DF2": 0.52, "r²SCAN+rVV10": 0.48, "optB88-vdW": 0.52, "RPBE": 0.66, "range": "0.18 eV, 33% of their mean size (0.04 eV without RPBE)", "signs": "agree"}, "rates": {"about": "By transition-state theory, at kT/h over the highest in free energy of the top and the two sides, with no tunnelling, diffusion or count of equivalent paths. Where two fragments meet, a constant is per site, and is to be multiplied by both coverages. The adsorbate's atoms vibrate harmonically on a rigid slab, with imaginary modes and those under 50 cm⁻¹ raised to that, which understates the entropy of what is loosely bound.", "°C": [200, 300, 400], "forward": {"rev-vdW-DF2_zero_point_change_to_the_top_eV": -0.15, "rev-vdW-DF2_prefactor_over_the_top_at_300_°C_per_s": "1.2e+13", "log10_rate_constant_per_s": {"rev-vdW-DF2": [-3.7, -0.7, 1.4], "r²SCAN+rVV10": [-3.7, -0.7, 1.4], "optB88-vdW": [-4.5, -1.3, 0.9], "RPBE": [-5.5, -2.2, 0.1], "range": [1.8, 1.5, 1.3], "range_without_RPBE": [0.8, 0.6, 0.5]}}, "backward": {"rev-vdW-DF2_zero_point_change_to_the_top_eV": -0.03, "rev-vdW-DF2_prefactor_over_the_top_at_300_°C_per_s": "7.7e+12", "log10_rate_constant_per_s": {"rev-vdW-DF2": [0.3, 2.5, 4.1], "r²SCAN+rVV10": [0.0, 2.3, 3.9], "optB88-vdW": [-0.5, 1.9, 3.6], "RPBE": [0.0, 2.3, 3.9], "range": [0.8, 0.6, 0.5], "range_without_RPBE": [0.8, 0.6, 0.5]}}}, "in_rev-vdW-DF2": {"apart": {"CHNH*": "C to 2 Al; N to 2 Al", "CNH*": "C to 4 Al and 1 Ni; N to 2 Al", "H*": "H to 1 Al"}, "along_the_path": {"before": {"eV_against_the_top_on_the_structures_mesh": -1.72, "parting_C1–H2_Å": 1.1, "bonded": "C to 2 Al; N to 2 Al"}, "top": {"eV_against_the_top_on_the_structures_mesh": 0.0, "parting_C1–H2_Å": 1.83, "bonded": "C to 4 Al and 1 Ni; H to 1 Al; N to 2 Al"}, "after": {"eV_against_the_top_on_the_structures_mesh": -1.1, "parting_C1–H2_Å": 4.21, "bonded": "C to 4 Al and 1 Ni; H to 1 Al; N to 2 Al"}}, "at_the_top": {"bonds_to_the_slab_Å": {"C1–Al(s)": [1.94, 2.19, 2.35, 2.53], "C1–Ni(s)": [2.05], "H2–Al(s)": [1.65], "N3–Al(s)": [1.99, 2.0]}, "own_bonds_Å": {"C1–N3": 1.43, "N3–H4": 1.03}, "bader_charge_e": -2.54, "bader_charges_e": {"C1": -0.88, "H2": -0.51, "N3": -1.52, "H4": 0.37}, "work_function_eV": {"clean": 4.22, "with_it": 4.0}, "d_band_centre_of_the_bonded_atoms_when_clean_eV": -1.98, "largest_move_of_a_slab_atom_Å": 0.19, "wavenumbers_cm-1": "764i 305 363 371 441 509 584 785 1043 1145 1636 3316", "structure_Å": "C1 0.00 0.00 0.67; H2 -0.08 1.60 1.56; N3 1.16 -0.57 1.29; H4 1.14 -0.68 2.31; Ni(s) 0.33 0.03 -1.35; Al(s) -0.06 2.08 -0.01; Al(s) 2.43 0.30 0.02; Al(s) -1.79 -0.43 0.06; Al(s) 0.88 -2.06 -0.03"}}, "run_times": ["a search for a fragment's poses with the learned potential PET-MAD (88 atoms): 135 s on 16 vCPUs (AMD EPYC).", "a search for a step's saddles with the learned potential PET-MAD (88 atoms): 689 s on 16 vCPUs (AMD EPYC).", "rev-vdW-DF2 search for a saddle and its ends in our DFT code, with the learned potential PET-MAD choosing the steps (88 atoms): 966 s on 16 vCPUs (Intel Xeon).", "rev-vdW-DF2 relaxation of a slab in our DFT code (84 atoms): 53 s on 16 vCPUs (Intel Xeon).", "rev-vdW-DF2 single point on a slab in our DFT code, with a search for lower electronic states, 3 runs (84 to 88 atoms): 25 to 516 s each on 16 vCPUs (AMD EPYC, Intel Xeon).", "r²SCAN+rVV10 single point on a slab in our DFT code, with a search for lower electronic states, 2 runs (84 to 88 atoms): 99 to 214 s each on 16 vCPUs (AMD EPYC, Intel Xeon).", "optB88-vdW single point on a slab in our DFT code, with a search for lower electronic states, 2 runs (84 to 88 atoms): 37 to 39 s each on 16 vCPUs (AMD EPYC).", "RPBE single point on a slab in our DFT code, with a search for lower electronic states, 2 runs (84 to 88 atoms): 34 to 58 s each on 16 vCPUs (AMD EPYC, Intel Xeon).", "searches for saddles and their ends with a learned potential, and not DFT (88 atoms): 25 s on one shared H100.", "rev-vdW-DF2 force constants of an adsorbate by finite differences in our DFT code (88 atoms): 301 s on 16 vCPUs (AMD EPYC)."]}